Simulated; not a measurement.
{"material": "amorphous Ti₀.₇Nb₀.₃O₂.₁₅ on GaAs", "family": "amorphous insulators on silicon, germanium and other cubic channels", "design": {"channel": "GaAs", "host": "Ti", "guest": "Nb", "share": 0.3, "nitrogen": 0}, "what": "one periodic stack of amorphous Ti₀.₇Nb₀.₃O₂.₁₅ and GaAs(001), with two interfaces", "formula": "Ga48Nb12Ti28As40O98", "method": "A stack is periodic, with two abrupt interfaces on GaAs(001), and has no native oxide, interlayer, hydrogen or fixed charge. Both of the channel's faces end in Ga. The insulator has just enough extra anions to take the electrons of the faces' cut bonds. The insulator was melted and quenched between the faces by the learned potential PET-MAD, with every mass set to 25 u, under restraints that keep the channel whole, its back bonds free of anions, the anions apart and the film unpolarised. Then r²SCAN relaxed it for up to about eight steps at one k-point, with the channel's inner planes held, and lined up the two sides by the potentials at their atoms. The insulator's edges are medians over 6 cells of the glass alone, which PET-MAD quenched and r²SCAN relaxed. They are from PBE0 with 1/ε∞ of exact exchange, in one snapshot of PET-MAD's zero-point and 300 K vibrations. The channel's edges are HSE06's at r²SCAN's lattice, with the valence edge raised as spin–orbit coupling raises r²SCAN's. The code is our DFT code, but for the channel's lattice and spin–orbit shift and the glass's ε∞, which are VASP's.", "check_against_measurements": {"summary": "This method failed its check, against internal photoemission from one group on 12 channels and photoemission from seven groups on silicon. Between channels, a change in the insulator's conduction edge over the channel's valence edge was 0.68 eV off (root mean square), where 0.5 was allowed and predicting no change gives 0.70. A change of insulator was 0.69 eV off for electrons, against 0.64, and 0.87 for holes, against 0.92. Without silica, both were about twice as far off as predicting no change. Against internal photoemission, the conduction edges of insulators other than silica lay 0.5 eV too low on silicon, on average, and 0.5 eV too high on germanium. Barriers for holes were 0.7 eV too high on average, and Al₂O₃'s and HfO₂'s on silicon 0.9 to 2.3 eV too high. Nine of the alloy channels weren't compared, SiGe among them. The channel's gap, which the barrier for electrons subtracts, is unchecked, as are the density, the permittivity and the bonds.", "properties": {}}, "caveats": ["The potential feels no long-range field, and it sets where the ions near the interface end up, and so the interface's dipole. Melting eight pairs again in r²SCAN moved their mean barriers by up to 0.7 eV, and the standard errors leave that out.", "A stack has a gap if r²SCAN gives it over 0.3 eV at its one k-point. The others are averaged in, and the mean is unsound if they are the majority.", "By our own rule, a cell is partly crystallised if its cations' strongest Bragg peak is over half a perfect crystal's. Glassy ones have 0.15 to 0.4 of it, and some lie between.", "The hybrid's gaps of these glasses can miss those of real films by about 2 eV either way. Silica's is 9.9 eV against a measured 8.9 (Afanas'ev and Stesmans, 2000)."], "this_stack": {"electron_barrier_ev": 0.731, "hole_barrier_ev": 3.083, "r2scan_gap_at_one_k_point_ev": 1.333}, "mean_of_all_stacks": {"electron_barrier_ev": 0.665, "hole_barrier_ev": 3.15, "percent_with_a_gap": 100.0}, "partly_crystallised": false, "strongest_bragg_peak_of_the_cations": 0.233, "mean_atom_of_the_channel_faces": {"bonds_to_insulator_anions": 2.0, "bonds_to_insulator_cations": 0.25, "bonds_along_the_face": 0.0, "share_with_under_four_bonds": 0.062}, "largest_force_left_ev_angstrom": 0.07, "quench_ps": 14.1, "structure_from_learned_potential": {"lattice_angstrom": [[11.336, 0.0, 0.0], [0.0, 11.336, 0.0], [0.0, 0.0, 33.962]], "sites_fractional": [["Ga", 0.0319, 0.0326, 0.4117], ["Ga", 0.2559, 0.2559, 0.4062], ["Ga", 0.9532, 0.4645, 0.4248], ["Ga", 0.2725, 0.7827, 0.4254], ["Ga", 0.5332, 0.024, 0.4218], ["Ga", 0.7433, 0.2353, 0.4083], ["Ga", 0.4727, 0.4668, 0.4185], ["Ga", 0.7416, 0.7676, 0.4223], ["As", 0.1129, 0.3854, 0.3767], ["As", 0.3874, 0.1191, 0.3752], ["As", 0.1337, 0.8745, 0.3778], ["As", 0.3698, 0.626, 0.382], ["As", 0.6203, 0.3758, 0.3741], ["As", 0.8796, 0.1194, 0.3702], ["As", 0.6273, 0.8831, 0.3756], ["As", 0.8611, 0.6205, 0.3828], ["Ga", 0.0018, 0.2543, 0.3328], ["Ga", 0.2536, 0.9982, 0.3341], ["Ga", 0.998, 0.7461, 0.3378], ["Ga", 0.2488, 0.5058, 0.336], ["Ga", 0.5006, 0.2489, 0.3328], ["Ga", 0.7501, 0.9959, 0.3318], ["Ga", 0.4978, 0.7488, 0.337], ["Ga", 0.749, 0.5016, 0.3346], ["As", 0.125, 0.125, 0.2921], ["As", 0.375, 0.375, 0.2921], ["As", 0.125, 0.625, 0.2921], ["As", 0.375, 0.875, 0.2921], ["As", 0.625, 0.125, 0.2921], ["As", 0.875, 0.375, 0.2921], ["As", 0.625, 0.625, 0.2921], ["As", 0.875, 0.875, 0.2921], ["Ga", 0.0, 0.0, 0.2504], ["Ga", 0.25, 0.25, 0.2504], ["Ga", 0.0, 0.5, 0.2504], ["Ga", 0.25, 0.75, 0.2504], ["Ga", 0.5, 0.0, 0.2504], ["Ga", 0.75, 0.25, 0.2504], ["Ga", 0.5, 0.5, 0.2504], ["Ga", 0.75, 0.75, 0.2504], ["As", 0.125, 0.375, 0.2086], ["As", 0.375, 0.125, 0.2086], ["As", 0.125, 0.875, 0.2086], ["As", 0.375, 0.625, 0.2086], ["As", 0.625, 0.375, 0.2086], ["As", 0.875, 0.125, 0.2086], ["As", 0.625, 0.875, 0.2086], ["As", 0.875, 0.625, 0.2086], ["Ga", 0.0, 0.25, 0.1669], ["Ga", 0.25, 0.0, 0.1669], ["Ga", 0.0, 0.75, 0.1669], ["Ga", 0.25, 0.5, 0.1669], ["Ga", 0.5, 0.25, 0.1669], ["Ga", 0.75, 0.0, 0.1669], ["Ga", 0.5, 0.75, 0.1669], ["Ga", 0.75, 0.5, 0.1669], ["As", 0.125, 0.125, 0.1252], ["As", 0.375, 0.375, 0.1252], ["As", 0.125, 0.625, 0.1252], ["As", 0.375, 0.875, 0.1252], ["As", 0.625, 0.125, 0.1252], ["As", 0.875, 0.375, 0.1252], ["As", 0.625, 0.625, 0.1252], ["As", 0.875, 0.875, 0.1252], ["Ga", 0.991, 0.0048, 0.0824], ["Ga", 0.2445, 0.254, 0.0838], ["Ga", 0.0019, 0.5032, 0.0814], ["Ga", 0.2536, 0.7457, 0.0829], ["Ga", 0.4973, 0.0, 0.0843], ["Ga", 0.7553, 0.2461, 0.0834], ["Ga", 0.4935, 0.5063, 0.0847], ["Ga", 0.7486, 0.7579, 0.0835], ["As", 0.1157, 0.3649, 0.0382], ["As", 0.3821, 0.1371, 0.0442], ["As", 0.126, 0.8773, 0.0446], ["As", 0.3728, 0.621, 0.0382], ["As", 0.621, 0.375, 0.0492], ["As", 0.867, 0.1241, 0.0358], ["As", 0.6198, 0.8805, 0.0418], ["As", 0.8855, 0.6471, 0.042], ["Ga", 0.0162, 0.2161, 0.9914], ["Ga", 0.2244, 0.0373, 0.0133], ["Ga", 0.0123, 0.7731, 0.9956], ["Ga", 0.2747, 0.4539, 0.0013], ["Ga", 0.505, 0.2654, 0.001], ["Ga", 0.6933, 0.0419, 0.9979], ["Ga", 0.5278, 0.7292, 0.0003], ["Ga", 0.7364, 0.5192, 0.017], ["O", 0.4194, 0.1233, 0.7155], ["Ti", 0.0993, 0.6279, 0.6664], ["O", 0.9941, 0.9456, 0.7148], ["O", 0.6362, 0.7568, 0.4633], ["O", 0.001, 0.1067, 0.7972], ["O", 0.5202, 0.4517, 0.4693], ["Nb", 0.4782, 0.2729, 0.68], ["Ti", 0.5811, 0.6854, 0.6145], ["O", 0.0337, 0.0496, 0.8836], ["O", 0.6006, 0.1581, 0.9795], ["O", 0.7457, 0.0252, 0.7203], ["O", 0.742, 0.2914, 0.7499], ["O", 0.0033, 0.844, 0.5225], ["O", 0.1186, 0.7654, 0.6418], ["Ti", 0.6111, 0.5199, 0.8054], ["O", 0.8227, 0.754, 0.6809], ["Ti", 0.7654, 0.1796, 0.7132], ["O", 0.6268, 0.6057, 0.9873], ["O", 0.2547, 0.8078, 0.9333], ["O", 0.8417, 0.8889, 0.8863], ["O", 0.1905, 0.7815, 0.4714], ["Nb", 0.4052, 0.8225, 0.908], ["Ti", 0.8965, 0.3147, 0.4885], ["O", 0.5366, 0.6655, 0.6679], ["O", 0.976, 0.8798, 0.9565], ["O", 0.3704, 0.6252, 0.9209], ["O", 0.1879, 0.1526, 0.7406], ["O", 0.4676, 0.8488, 0.5354], ["O", 0.0851, 0.6788, 0.7197], ["O", 0.7766, 0.0071, 0.5052], ["O", 0.7209, 0.6111, 0.6167], ["O", 0.4472, 0.2004, 0.8697], ["O", 0.3857, 0.6001, 0.7183], ["O", 0.9675, 0.2455, 0.941], ["Nb", 0.7023, 0.5301, 0.9332], ["O", 0.3538, 0.7096, 0.6288], ["Nb", 0.0413, 0.6679, 0.8479], ["O", 0.0643, 0.8529, 0.85], ["O", 0.1141, 0.3054, 0.8716], ["O", 0.3924, 0.9795, 0.896], ["Ti", 0.503, 0.8225, 0.4795], ["O", 0.4262, 0.1797, 0.7982], ["Ti", 0.9011, 0.9224, 0.4881], ["O", 0.4615, 0.4583, 0.7953], ["O", 0.5965, 0.0624, 0.5538], ["O", 0.1537, 0.1449, 0.431], ["O", 0.2378, 0.687, 0.544], ["O", 0.2415, 0.968, 0.6643], ["Ti", 0.3387, 0.205, 0.7539], ["O", 0.6003, 0.3651, 0.8416], ["O", 0.4204, 0.6746, 0.4869], ["O", 0.4145, 0.9499, 0.6176], ["O", 0.5961, 0.6587, 0.8284], ["O", 0.4566, 0.4245, 0.6575], ["Ti", 0.7621, 0.3639, 0.8486], ["O", 0.6463, 0.7988, 0.7322], ["O", 0.2744, 0.3408, 0.8055], ["Nb", 0.0806, 0.5469, 0.7641], ["Ti", 0.0976, 0.9987, 0.8274], ["Nb", 0.1896, 0.6484, 0.9297], ["O", 0.2282, 0.5382, 0.6591], ["O", 0.7764, 0.4577, 0.8063], ["Nb", 0.6444, 0.121, 0.5029], ["O", 0.4479, 0.7588, 0.7719], ["O", 0.8937, 0.6463, 0.8522], ["Ti", 0.7844, 0.8604, 0.7195], ["Ti", 0.389, 0.0142, 0.6696], ["O", 0.9328, 0.4982, 0.748], ["Ti", 0.3347, 0.4952, 0.7603], ["Nb", 0.3782, 0.6126, 0.5345], ["Ti", 0.1612, 0.8323, 0.5205], ["O", 0.1956, 0.9983, 0.5101], ["O", 0.1146, 0.931, 0.7758], ["O", 0.5523, 0.4681, 0.9229], ["Nb", 0.2561, 0.8436, 0.6227], ["O", 0.5447, 0.9926, 0.4761], ["Ti", 0.9931, 0.8917, 0.9037], ["O", 0.2434, 0.0493, 0.8337], ["Ti", 0.3896, 0.4656, 0.9232], ["Ti", 0.4026, 0.0599, 0.8461], ["Ti", 0.1892, 0.4182, 0.8449], ["Ti", 0.814, 0.6046, 0.6599], ["Ti", 0.0291, 0.8159, 0.7488], ["O", 0.41, 0.8635, 0.4365], ["O", 0.8692, 0.3099, 0.4343], ["O", 0.867, 0.8377, 0.446], ["O", 0.1835, 0.4495, 0.7375], ["O", 0.3473, 0.4129, 0.8736], ["O", 0.768, 0.4836, 0.6913], ["O", 0.2522, 0.58, 0.7923], ["O", 0.3514, 0.4519, 0.5273], ["O", 0.6502, 0.1422, 0.4394], ["O", 0.7138, 0.9525, 0.9532], ["O", 0.0578, 0.4907, 0.8185], ["O", 0.3726, 0.7637, 0.856], ["Nb", 0.1477, 0.1389, 0.489], ["O", 0.3933, 0.3375, 0.7289], ["O", 0.5125, 0.8026, 0.952], ["O", 0.8749, 0.8114, 0.7608], ["O", 0.6463, 0.5446, 0.7541], ["O", 0.4966, 0.615, 0.5749], ["O", 0.2325, 0.4839, 0.9489], ["O", 0.9657, 0.5632, 0.6491], ["O", 0.0196, 0.2297, 0.5094], ["O", 0.9494, 0.4642, 0.4795], ["O", 0.1597, 0.5632, 0.8785], ["O", 0.6191, 0.8346, 0.6014], ["Ti", 0.499, 0.753, 0.7201], ["O", 0.7523, 0.691, 0.9282], ["O", 0.9974, 0.0325, 0.4648], ["Ti", 0.9943, 0.2116, 0.891], ["O", 0.2065, 0.8876, 0.5752], ["O", 0.4453, 0.8849, 0.6972], ["Ti", 0.4935, 0.7896, 0.8217], ["O", 0.0599, 0.7056, 0.7915], ["O", 0.7586, 0.2522, 0.5068], ["O", 0.7769, 0.4653, 0.8892], ["O", 0.3554, 0.3522, 0.4348], ["O", 0.0493, 0.7275, 0.906], ["O", 0.6379, 0.2326, 0.681], ["Ti", 0.4359, 0.3168, 0.8336], ["Nb", 0.0384, 0.0851, 0.7439], ["Nb", 0.7059, 0.8434, 0.9139], ["O", 0.4161, 0.1718, 0.6443], ["O", 0.1405, 0.1206, 0.9801], ["O", 0.7879, 0.4491, 0.9698], ["O", 0.5154, 0.2319, 0.505], ["O", 0.5788, 0.8343, 0.8803], ["O", 0.9314, 0.1823, 0.7154], ["Ti", 0.3856, 0.5716, 0.6644], ["O", 0.863, 0.2449, 0.8621], ["O", 0.4947, 0.9547, 0.8213], ["Ti", 0.5224, 0.935, 0.575], ["Ti", 0.7752, 0.4519, 0.7438], ["Ti", 0.4151, 0.347, 0.49], ["O", 0.1122, 0.655, 0.9781], ["O", 0.2716, 0.2373, 0.4948], ["O", 0.4018, 0.3702, 0.9756]]}, "structure_after_r2scan": {"lattice_angstrom": [[11.336, 0.0, 0.0], [0.0, 11.336, 0.0], [0.0, 0.0, 33.962]], "sites_fractional": [["Ga", 0.0335, 0.032, 0.411], ["Ga", 0.2572, 0.2573, 0.4062], ["Ga", 0.9532, 0.4623, 0.4233], ["Ga", 0.2763, 0.7801, 0.4225], ["Ga", 0.5282, 0.0174, 0.4201], ["Ga", 0.7443, 0.2331, 0.4082], ["Ga", 0.4753, 0.4663, 0.4177], ["Ga", 0.747, 0.7665, 0.419], ["As", 0.1135, 0.3855, 0.3765], ["As", 0.3867, 0.1198, 0.3748], ["As", 0.1341, 0.8748, 0.3768], ["As", 0.3724, 0.6237, 0.3807], ["As", 0.6221, 0.3745, 0.374], ["As", 0.8808, 0.1185, 0.37], ["As", 0.629, 0.8827, 0.3739], ["As", 0.8632, 0.6177, 0.3813], ["Ga", 0.0021, 0.2543, 0.3327], ["Ga", 0.2535, 0.9991, 0.3337], ["Ga", 0.9984, 0.7462, 0.3373], ["Ga", 0.2492, 0.5051, 0.3354], ["Ga", 0.5012, 0.249, 0.3326], ["Ga", 0.7512, 0.9972, 0.3312], ["Ga", 0.4987, 0.7488, 0.3362], ["Ga", 0.7487, 0.5003, 0.3339], ["As", 0.125, 0.125, 0.2921], ["As", 0.375, 0.375, 0.2921], ["As", 0.125, 0.625, 0.2921], ["As", 0.375, 0.875, 0.2921], ["As", 0.625, 0.125, 0.2921], ["As", 0.875, 0.375, 0.2921], ["As", 0.625, 0.625, 0.2921], ["As", 0.875, 0.875, 0.2921], ["Ga", 0.0, 0.0, 0.2504], ["Ga", 0.25, 0.25, 0.2504], ["Ga", 0.0, 0.5, 0.2504], ["Ga", 0.25, 0.75, 0.2504], ["Ga", 0.5, 0.0, 0.2504], ["Ga", 0.75, 0.25, 0.2504], ["Ga", 0.5, 0.5, 0.2504], ["Ga", 0.75, 0.75, 0.2504], ["As", 0.125, 0.375, 0.2086], ["As", 0.375, 0.125, 0.2086], ["As", 0.125, 0.875, 0.2086], ["As", 0.375, 0.625, 0.2086], ["As", 0.625, 0.375, 0.2086], ["As", 0.875, 0.125, 0.2086], ["As", 0.625, 0.875, 0.2086], ["As", 0.875, 0.625, 0.2086], ["Ga", 0.0, 0.25, 0.1669], ["Ga", 0.25, 0.0, 0.1669], ["Ga", 0.0, 0.75, 0.1669], ["Ga", 0.25, 0.5, 0.1669], ["Ga", 0.5, 0.25, 0.1669], ["Ga", 0.75, 0.0, 0.1669], ["Ga", 0.5, 0.75, 0.1669], ["Ga", 0.75, 0.5, 0.1669], ["As", 0.125, 0.125, 0.1252], ["As", 0.375, 0.375, 0.1252], ["As", 0.125, 0.625, 0.1252], ["As", 0.375, 0.875, 0.1252], ["As", 0.625, 0.125, 0.1252], ["As", 0.875, 0.375, 0.1252], ["As", 0.625, 0.625, 0.1252], ["As", 0.875, 0.875, 0.1252], ["Ga", 0.9917, 0.0043, 0.0827], ["Ga", 0.2437, 0.2534, 0.0836], ["Ga", 0.0025, 0.5019, 0.0816], ["Ga", 0.2534, 0.746, 0.0826], ["Ga", 0.4983, 0.9982, 0.0839], ["Ga", 0.7554, 0.245, 0.0838], ["Ga", 0.4942, 0.5057, 0.0846], ["Ga", 0.748, 0.758, 0.0833], ["As", 0.1119, 0.3616, 0.0376], ["As", 0.3812, 0.1348, 0.0438], ["As", 0.1259, 0.8783, 0.044], ["As", 0.3731, 0.6205, 0.0373], ["As", 0.621, 0.3724, 0.0489], ["As", 0.8633, 0.1188, 0.0364], ["As", 0.6195, 0.8782, 0.0399], ["As", 0.8856, 0.6461, 0.0419], ["Ga", 0.0097, 0.2083, 0.992], ["Ga", 0.2234, 0.0376, 0.0117], ["Ga", 0.0085, 0.7734, 0.9961], ["Ga", 0.2734, 0.4526, 0.0029], ["Ga", 0.5059, 0.2608, 0.0012], ["Ga", 0.6926, 0.0387, 0.9957], ["Ga", 0.5299, 0.7245, 0.9983], ["Ga", 0.7388, 0.5158, 0.0176], ["O", 0.4436, 0.1097, 0.7096], ["Ti", 0.1113, 0.6193, 0.666], ["O", 0.9948, 0.9269, 0.713], ["O", 0.6418, 0.754, 0.4602], ["O", 0.0044, 0.0979, 0.7925], ["O", 0.5278, 0.4455, 0.468], ["Nb", 0.4943, 0.2699, 0.6732], ["Ti", 0.61, 0.6745, 0.6088], ["O", 0.0232, 0.0403, 0.8807], ["O", 0.6009, 0.1563, 0.9777], ["O", 0.7567, 0.0149, 0.715], ["O", 0.7566, 0.2755, 0.7464], ["O", 0.0043, 0.8374, 0.5193], ["O", 0.1264, 0.7607, 0.6434], ["Ti", 0.6034, 0.5022, 0.802], ["O", 0.845, 0.7428, 0.6772], ["Ti", 0.7793, 0.1685, 0.7081], ["O", 0.6277, 0.5987, 0.9866], ["O", 0.2602, 0.8048, 0.9316], ["O", 0.837, 0.8748, 0.8849], ["O", 0.1954, 0.7843, 0.4688], ["Nb", 0.4096, 0.808, 0.9048], ["Ti", 0.8971, 0.317, 0.4877], ["O", 0.5472, 0.6621, 0.6592], ["O", 0.9715, 0.8738, 0.955], ["O", 0.3725, 0.6206, 0.9205], ["O", 0.2003, 0.1321, 0.735], ["O", 0.4726, 0.828, 0.5324], ["O", 0.0903, 0.6614, 0.7194], ["O", 0.7772, 0.0022, 0.5025], ["O", 0.7473, 0.595, 0.6134], ["O", 0.4444, 0.1863, 0.8654], ["O", 0.4048, 0.5952, 0.7107], ["O", 0.9433, 0.2216, 0.9424], ["Nb", 0.7046, 0.5223, 0.9345], ["O", 0.3498, 0.701, 0.623], ["Nb", 0.0437, 0.6583, 0.8484], ["O", 0.0579, 0.8439, 0.8478], ["O", 0.0927, 0.2952, 0.8785], ["O", 0.3947, 0.9659, 0.8927], ["Ti", 0.5069, 0.8162, 0.4756], ["O", 0.4168, 0.1772, 0.793], ["Ti", 0.903, 0.9192, 0.4856], ["O", 0.45, 0.4414, 0.7908], ["O", 0.5961, 0.0512, 0.5507], ["O", 0.155, 0.1447, 0.4301], ["O", 0.2481, 0.6898, 0.5401], ["O", 0.2529, 0.968, 0.6601], ["Ti", 0.3532, 0.187, 0.7448], ["O", 0.5881, 0.3627, 0.8409], ["O", 0.4242, 0.6679, 0.4811], ["O", 0.4227, 0.9371, 0.6127], ["O", 0.5922, 0.6433, 0.8233], ["O", 0.4705, 0.419, 0.6494], ["Ti", 0.7497, 0.3536, 0.8495], ["O", 0.6602, 0.7865, 0.7237], ["O", 0.2611, 0.3299, 0.8157], ["Nb", 0.0927, 0.5314, 0.765], ["Ti", 0.0918, 0.9898, 0.8261], ["Nb", 0.1914, 0.6472, 0.9314], ["O", 0.241, 0.5301, 0.6585], ["O", 0.7697, 0.4412, 0.8055], ["Nb", 0.6454, 0.1173, 0.4998], ["O", 0.4615, 0.7556, 0.7667], ["O", 0.8976, 0.6302, 0.8523], ["Ti", 0.802, 0.8506, 0.7152], ["Ti", 0.4028, 0.0069, 0.6638], ["O", 0.9424, 0.4825, 0.7507], ["Ti", 0.3436, 0.4938, 0.7513], ["Nb", 0.3899, 0.6192, 0.5315], ["Ti", 0.1624, 0.8325, 0.5176], ["O", 0.1989, 0.9975, 0.5088], ["O", 0.1163, 0.9189, 0.7741], ["O", 0.5543, 0.459, 0.9242], ["Nb", 0.2584, 0.8391, 0.62], ["O", 0.5427, 0.9875, 0.4745], ["Ti", 0.9873, 0.8838, 0.9025], ["O", 0.2386, 0.0359, 0.8325], ["Ti", 0.3926, 0.4594, 0.9263], ["Ti", 0.399, 0.0461, 0.8438], ["Ti", 0.1834, 0.4027, 0.8551], ["Ti", 0.8336, 0.5915, 0.6581], ["Ti", 0.0339, 0.7991, 0.7486], ["O", 0.4145, 0.8622, 0.4326], ["O", 0.8719, 0.3093, 0.4332], ["O", 0.8719, 0.8406, 0.4419], ["O", 0.1935, 0.4277, 0.7382], ["O", 0.3456, 0.3992, 0.8784], ["O", 0.7856, 0.4763, 0.6915], ["O", 0.2638, 0.5918, 0.7793], ["O", 0.3599, 0.459, 0.5257], ["O", 0.6491, 0.1379, 0.4383], ["O", 0.7125, 0.9495, 0.9504], ["O", 0.0771, 0.486, 0.8197], ["O", 0.3755, 0.7509, 0.8522], ["Nb", 0.1497, 0.1389, 0.4879], ["O", 0.4019, 0.3256, 0.7206], ["O", 0.524, 0.7924, 0.9475], ["O", 0.8773, 0.7956, 0.7587], ["O", 0.6441, 0.5194, 0.7506], ["O", 0.5128, 0.6095, 0.5726], ["O", 0.233, 0.4836, 0.9504], ["O", 0.9836, 0.5477, 0.6467], ["O", 0.0217, 0.2322, 0.507], ["O", 0.9466, 0.4668, 0.478], ["O", 0.1613, 0.558, 0.8809], ["O", 0.6391, 0.8261, 0.5948], ["Ti", 0.5098, 0.7457, 0.7151], ["O", 0.7529, 0.683, 0.9276], ["O", 0.9997, 0.0316, 0.4641], ["Ti", 0.9728, 0.1963, 0.8925], ["O", 0.1992, 0.8845, 0.5742], ["O", 0.4523, 0.8742, 0.6912], ["Ti", 0.4968, 0.7812, 0.8184], ["O", 0.0603, 0.6919, 0.7913], ["O", 0.7586, 0.2472, 0.5036], ["O", 0.7731, 0.4546, 0.8892], ["O", 0.358, 0.3543, 0.4339], ["O", 0.0527, 0.7238, 0.9054], ["O", 0.6539, 0.2288, 0.6756], ["Ti", 0.4205, 0.3092, 0.8324], ["Nb", 0.0483, 0.0687, 0.7404], ["Nb", 0.7002, 0.8338, 0.9134], ["O", 0.4307, 0.1655, 0.6388], ["O", 0.1378, 0.1205, 0.9788], ["O", 0.7937, 0.4441, 0.9704], ["O", 0.5165, 0.2283, 0.5046], ["O", 0.5809, 0.822, 0.8757], ["O", 0.9449, 0.1647, 0.7103], ["Ti", 0.3989, 0.5678, 0.656], ["O", 0.8441, 0.2289, 0.8616], ["O", 0.4935, 0.9469, 0.8171], ["Ti", 0.5317, 0.9203, 0.5707], ["Ti", 0.7834, 0.4369, 0.744], ["Ti", 0.4193, 0.3464, 0.4892], ["O", 0.1135, 0.6587, 0.979], ["O", 0.2737, 0.2375, 0.4929], ["O", 0.4001, 0.3671, 0.9769]]}, "definitions": "The barrier for holes is the channel's valence edge less the insulator's, and that for electrons is the insulator's conduction edge less the channel's. By our own rule, the glass's valence edge passes over one filled level for every 20 anions, which in oxides usually puts it 0.2 to 0.7 eV under the highest, and with nitrogen can put it further. Its conduction edge passes over up to as many empty levels that are spread over fewer than ten atoms.", "run_times": ["r²SCAN and HSE06 on the channel's crystal in our DFT code (8 atoms): 46 s on 16 vCPUs (Intel Xeon).", "melt, quench and vibrations of the glass with PET-MAD, 6 runs (104 atoms): 1,478 to 1,916 s each on 4 vCPUs (AMD EPYC).", "r²SCAN relaxation of the glass in our DFT code, 6 runs (104 atoms): 357 to 1,342 s each on 16 vCPUs (AMD EPYC, Intel Xeon).", "levels of the glass in our DFT code, once with HSE06 and twice with dielectric-dependent PBE0, 6 runs (104 atoms): 288 to 648 s each on 16 vCPUs (AMD EPYC).", "melt and quench of the insulator on the channel with PET-MAD, 10 runs (226 atoms): 824 to 3,261 s each on 16 vCPUs (AMD EPYC).", "r²SCAN relaxation of the stack in our DFT code, 10 runs (226 atoms): 227 to 1,166 s each on 16 vCPUs (AMD EPYC, Intel Xeon)."]}